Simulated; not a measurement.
{"formula": "Ba2VN3", "space_group": "Cmce", "property": "point defect", "of": {"defect": "S on N's site", "site": ["N", "8f", 0, 0.0961, 0.3658]}, "method": {"name": "DD-RSH-CAM supercell at one k-point, with the atoms held where r²SCAN left them after a search in PBEsol, and corrected for its size", "program": "Our DFT code for the hybrid's energies, with VASP 6.6.1 for the search and the defect's orbitals, our DFT code for the band gap and the permittivities, and pydefect 0.10.1 for the correction", "known_error": "Seventeen donors' levels were 0.19 eV from measured ones on average, but the six deeper than 0.1 eV were 0.4 off and the worst 1.7. Those checks against measurement, and any on this hybrid's levels in the notes, took its energies from VASP, and weren't repeated with our DFT code's, which are used here."}, "notes": ["Only the nearest neighbours are listed, so longer bonds may be left out.", "The remaining notes are on the crystal's structure and ground state.", "The gap in r²SCAN is typically 20 to 30% too narrow, by our tests."], "caution": "Some of these results are doubtful; see the notes after them.", "structure": {"cell": {"a": 5.885, "b": 11.576, "c": 12.998}, "sites": [["Ba", "8f", 0, 0.0558, 0.1456], ["Ba", "8f", 0, 0.1411, 0.5775], ["V", "8f", 0, 0.245, 0.3321], ["N", "8e", 0.25, 0.277, 0.25], ["N", "8f", 0, 0.0961, 0.3658], ["N", "8f", 0, 0.1665, 0.9426]], "relaxed_in": "r²SCAN", "starting_structure": "a calculated one from the Materials Project"}, "values": {"host_band_gap_eV": 2.85, "stable_charges": [1, 0], "further_charges_may_be_stable": true, "transition_levels": [{"charges": "+1/0", "above_valence_band_eV": 1.78, "below_conduction_band_eV": 1.07}]}, "ground_state": {"method": "r²SCAN", "program": "our DFT code", "energy_above_hull_meV_per_atom": 0, "magnetic_order": "none"}, "notes_on_the_results": {"notes": ["Charges from +1 to −1 were calculated, in a supercell of 72 atoms whose images lie 10.6 Å apart. There, at one mean-value k-point, away from Γ, VASP relaxed eleven defect structures with PBEsol, and then, with r²SCAN, the best at each charge that the defect held. A relaxation stops, often at its first step in the second functional, once it is predicted to gain under 4 meV more in the first or 8 meV in the second, and that gain is counted. One that runs out of steps may have up to 50 meV left. The size correction (after Kumagai and Oba) uses a static permittivity of 18 to 26 by axis. Of three sites it is on the one that is lowest at a charge of +1, by 0.05 and 1.14 eV in PBEsol. Its other charges were started only there, and on another site its levels may differ.", "VASP then ran DD-RSH-CAM on two of the defect's structures and on the perfect cell, with the atoms held. Those are the states that were stable in r²SCAN or might become so, and the hybrid hasn't tested any other charge. The valence-band top is the perfect cell's highest level, moved by r²SCAN's step from its k-point to the true top, and the gap of 2.8 eV is DD-RSH-CAM's by our DFT code. DD-RSH-CAM's share of exact exchange falls from 100% at short range to 16% at long range, which is the inverse of the crystal's electronic permittivity, and is half way between at 0.4 Å. Where a band edge is made of d levels whose shell isn't full, DD-RSH-CAM's gap can be far too wide: by 1 to 3 eV in the monoxides from MnO to NiO (Liu et al., 2020, J. Phys.: Condens. Matter 32, 015502). In our tests it is 0.7 eV too wide in TiO₂, whose shell is empty, and in LiCoO₂, whose cobalt has no moment, it is 6.5 eV where HSE06 gives 4.2. Our DFT code then ran each of VASP's DD-RSH-CAM supercells again, with its own PAW files, starting from VASP's spins, and sought no other spin. The hybrid's energies and forces, the potentials for its size corrections and the perfect cell's levels are all our DFT code's. VASP's runs give only the shapes and heights of the defect's orbitals, which decide whether a state counts, and the atoms' shares of the spin.", "As the Fermi level rises through the gap, the defect's charge goes from +1 to 0. (+1/0) lies 1.78 eV above the valence-band top and 1.07 eV below the conduction-band bottom. No negative state was found to be stable in the gap (but no starting structure put a second electron into the first one's distortion).", "Counting from the valence-band top, the study from r²SCAN's energies, in HSE06's gap of 2.4 eV, has (+1/0) at 1.99 eV. That puts (+1/0) 0.42 eV below HSE06's conduction-band bottom. That study's energy at a charge of 0 isn't plain r²SCAN's, whose self-interaction tends to spread a carrier. The trapped electron's energy is taken from its orbital, as calculated in the same structure without that carrier. That study's figures are by VASP.", "At a charge of +1, it has 1 V at 2.24 Å and 5 Ba at 2.90 to 3.14 Å, where N had 1 V at 1.78 Å and 5 Ba at 2.80 to 2.98 Å. At a charge of 0, with one unpaired electron and 77% of the atoms' spin on one V, it has 1 V at 2.27 Å and 5 Ba at 2.88 to 3.11 Å, where N had 1 V at 1.78 Å and 5 Ba at 2.80 to 2.98 Å.", "At a charge of +1, DD-RSH-CAM leaves a force of 1.2 eV/Å, net of any in the perfect cell, on an atom, so that state might gain up to some tenths of an eV by relaxing. With self-interaction taken out, the study in r²SCAN traps an electron 0.42 eV from the conduction-band bottom, at a charge of 0. Methods can differ by half an eV or more on such a carrier, even on one structure.", "At a charge of −1 the extra electrons spread widely from each of the search's usual starting structures that settled in PBEsol, whose conduction band lies too low. So three distorted starting structures were relaxed again at a k-point where that band lies 0.25 eV higher. None gave a settled structure with those electrons localised in the gap. A DX centre isn't ruled out.", "The remaining notes are on the crystal's structure and ground state.", "Learned potentials relaxed some other structures of this formula and put them higher, and DFT didn't calculate them, so one may still be lower."]}, "run_times": {"this_property": ["Our DFT code, r²SCAN DFPT permittivity and Born charges with their ground state (24 atoms, 48 k-points, further k-points of its own for the field's response): 66 s on 16 vCPUs (AMD EPYC).", "Our DFT code, RPA@r²SCAN dielectric matrix at one q-point with its ground state (24 atoms, 3 k-points, 1,847 empty bands, 150 eV screening cutoff): 92 s on 16 vCPUs (AMD EPYC).", "Our DFT code, DD-RSH-CAM single point (24 atoms, 24 k-points): 3.7 min on 16 vCPUs (AMD EPYC).", "Our DFT code, DD-RSH-CAM's screened stand-in single point with band energies (24 atoms, 24 k-points, bands at 1 k-point): 4.0 min on 16 vCPUs (AMD EPYC).", "Our DFT code, r²SCAN single point (24 atoms, 24 k-points): 13 s on 4 vCPUs (AMD EPYC).", "Our DFT code, HSE06 single point with band energies (24 atoms, 24 k-points, bands at 1 k-point): 3.1 min on 16 vCPUs (AMD EPYC).", "Our DFT code, r²SCAN single point with band energies (24 atoms, 75 k-points, bands at 4 k-points): 8 s on 16 vCPUs (AMD EPYC).", "Our DFT code, r²SCAN DFPT Γ-point phonons, permittivity and Born charges with their ground state (24 atoms, 48 k-points, further k-points of its own for the field's response): 1.9 min on 16 vCPUs (AMD EPYC).", "pydefect, finite-size charge corrections, 15 runs: 2 to 3 s each on 4 vCPUs, summing to 33 s.", "Our DFT code, DD-RSH-CAM single point of a supercell, 3 runs (72 atoms, 1 k-point): from 3.7 min to 25 min (spin-polarised) on 4 vCPUs (Intel Xeon), summing to 37 min.", "Its runs, timed or not, include those on the perfect crystal, and the semilocal search for the defect's structures."]}}